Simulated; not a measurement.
{"formula": "Ba4Ge3S9Cl2", "space_group": "P6_3", "property": "relaxed structure and ground state", "method": {"name": "PBE+D3", "program": "dft", "in_general": "The crystal is relaxed with density functional theory in a plane-wave PAW code, using PBE+D3, with spin. That is PBE, a GGA functional, with the D3(BJ) correction for dispersion forces. DFT starts from a learned potential's guess (PET-MAD or PET-OMat) where that lies near the starting structure, and from the starting structure too where the guess goes far. A few collinear magnetic orders are tried wherever a moment survives, and the relaxation keeps the starting symmetry unless such an order lowers it. All this is at 0 K, for perfectly ordered crystals, without zero-point energy, spin–orbit coupling or a Hubbard U."}, "values": {"volume_Å3_per_atom": 27.63, "density_g_per_cm3": 3.76, "formation_energy_eV_per_atom": -1.475, "band_gap_eV": 2.5, "least_direct_gap_eV": 2.54, "magnetic_order": "none"}, "structure": {"cell": {"a": 9.776, "c": 12.017}, "sites": [["Ba", "2b", "1/3", "2/3", 0], ["Ba", "6c", 0.076, 0.3289, 0.6828], ["Ge", "6c", 0.114, 0.4454, 0.3517], ["S", "6c", 0.073, 0.7556, 0.9401], ["S", "6c", 0.0837, 0.4233, 0.1712], ["S", "6c", 0.1129, 0.6645, 0.416], ["Cl", "2a", 0, 0, 0.222], ["Cl", "2b", "1/3", "2/3", 0.7404]], "relaxed_in": "PBE+D3", "starting_structure": "a measured one from the Crystallography Open Database", "before_relaxation": {"space_group": "P6_3", "cell": {"a": 9.82, "c": 12.054}, "sites": [["Ba", "2b", "1/3", "2/3", 0], ["Ba", "6c", 0.0785, 0.329, 0.6831], ["Ge", "6c", 0.1159, 0.4481, 0.3511], ["S", "6c", 0.0699, 0.7499, 0.9385], ["S", "6c", 0.0866, 0.4256, 0.173], ["S", "6c", 0.1166, 0.6652, 0.4149], ["Cl", "2a", 0, 0, 0.2071], ["Cl", "2b", "1/3", "2/3", 0.7396]]}}, "measured": ["Measured at an unlisted temperature: a = 9.820 Å and c = 12.054 Å (Liu et al., Dalton Transactions, 2017; COD 7041862). The relaxed volume is 1.2% smaller. In the measured cell, the relaxed fractional coordinates put every atom within 0.17 Å of its measured place."], "notes_on_the_results": {"notes": ["Relaxed Ba₄Ge₃S₉Cl₂: space group P6_3, 36 atoms in the primitive cell, 27.63 Å³ per atom, 3.76 g/cm³", "Neighbours: Ba1 has 1 Cl at 3.12 Å and 6 S (3 at 3.16 and 3 at 3.17 Å) [3 more S at 4.05 Å]. Ba2 has 2 Cl at 2.95 and 3.07 Å and 7 S at 3.18 to 3.89 Å [1 more S at 4.47 Å]. Ge has 4 S at 2.18 to 2.29 Å [GeS₄ tetrahedron, angles 102 to 115°]. S1 has 1 Ge at 2.18 Å and 3 Ba (1 at 3.16, 1 at 3.18 and 1 at 3.53 Å). S2 has 1 Ge at 2.19 Å and 4 Ba at 3.17 to 3.54 Å. S3 has 2 Ge at 2.28 and 2.29 Å (110° apart) and 2 Ba at 3.37 and 3.89 Å. Cl1 has 3 Ba at 2.95 Å. Cl2 has 4 Ba (3 at 3.07 and 1 at 3.12 Å). The shortest Ge–Ge distance is 3.73 Å.", "Formation energy: −1.475 eV per atom, from bcc Ba (space group Im-3m), Ge (space group Fd-3m), orthorhombic S₈ (space group Fddd) and Cl₂ molecules.", "Magnetism: no moments survive from a start with parallel spins.", "Band gap (PBE+D3): 2.50 eV, indirect, from M to Γ. The least direct gap is 2.54 eV, at Γ."]}, "run_times": {"this_calculation": ["The learned potential PET-MAD, first guess at the structure, which DFT may not use (36 atoms): 14 s on 4 vCPUs (AMD EPYC).", "PBE+D3 single point, 2 runs (36 atoms): 23 s (48 k-points) and 59 s (18 k-points, spin-polarised) on 4 vCPUs (AMD EPYC).", "PBE+D3 relaxation (36 atoms, 18 k-points, 7 steps): 22 s on 16 vCPUs (Intel Xeon).", "PBE+D3 single point with band energies, 2 runs (36 atoms, 18 k-points): 25 s (bands at 24 k-points) and 28 s (bands at 36 k-points) on 16 vCPUs (AMD EPYC).", "s-dftd3, D3 dispersion energies at several volumes (36 atoms): 1 s on 4 vCPUs (AMD EPYC).", "Together these used 26 vCPU-minutes."]}}